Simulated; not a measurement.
{"fragment": "AlI3", "formula": "AlI3", "covered_by": "Al*, 12 in the cell, or 12.8 a nm²", "face": "NiAl(110)", "about": "Part of a network of reactions for the thermal atomic layer deposition of NiAl on itself. The slab was cut from the crystal at rev-vdW-DF2's lattice (a = 2.881 Å), and is 6.2 Å thick, with its lowest 50% of atoms held and Al and Ni outermost. In rev-vdW-DF2 it had the lowest surface energy of 8 endings of 5 low-index faces that aren't polar, each in its smallest cell, at chemical potentials midway between those of the film's equilibria with its two neighbouring solids. In rev-vdW-DF2's tests of this slab with Cl, CO and an adatom, a finer k-mesh than the energies' moved an energy of adsorption by up to 0.02 eV (1.2%), a wider cell (where the site was the same) by 0.01 eV (1.1%), and more held layers by 0.04 eV (2.9%), where the percentages are of those energies' mean size.", "method": "Plane-wave PAW DFT in our DFT code. rev-vdW-DF2 made the structures and vibrations, from starts that learned potentials proposed, and r²SCAN+rVV10, optB88-vdW and RPBE are single points on those structures. optB88-vdW is close kin to rev-vdW-DF2, so their agreement shows little. RPBE has no dispersion, so it binds large fragments too weakly, to the slab and to each other. A star marks what is adsorbed. Energies are electronic, with no zero-point energy unless they say so. PET-MAD ran with D3 dispersion. The slab is Al32Ni32, with its lowest 32 atoms held, in a cell of 0.94 nm² by 25 Å, with a dipole correction. Its k-mesh is 2×2 shifted for structures and 3×3 for energies, which are extrapolated from a Gaussian smearing of 0.2 eV. Each energy had a search for lower electronic states. rev-vdW-DF2's also tested for a magnet, and the other methods have spin only where it found one. In a bond or a structure the slab's atoms are marked (s) and the layer's (l), and z is from the slab's highest atom under the layer alone. Atoms count as bonded within 1.22 times the sum of their covalent radii plus 0.1 Å, and hollows of different stacking aren't told apart. Wavenumbers are with the slab held still, so by the reduced mass the stretch of a bond to one of its atoms is too low, by up to about half where that atom is much the lighter. The layer is held still too, so the stretch of a heavy atom's bond to one of its light atoms can be several times too low. The layer serves as the surface. Its atoms stay near their places in the lowest arrangement found in which all touch the slab, and none of the slab's moves by over about 1.8 Å. Each energy is taken against that layer alone. Whatever the equation names is added to the whole layer. Whether such a layer would form, or last at a process's temperature, isn't tested here.", "the_layer_alone_in_rev-vdW-DF2": {"copies_by_their_bonds": {"Al to 2 Al and 2 Ni": 8, "Al to 2 Al": 4}, "contacts_of_bonding_length_between_copies": {"Al–Al": 24}}, "known_errors": ["Against 9 binding energies of H, O and small molecules on Ru, Rh and Ir, derived from measurements, the mean absolute error was 0.33 eV (29% of the mean size) in rev-vdW-DF2, 0.49 (43%) in r²SCAN+rVV10, 0.33 (29%) in optB88-vdW and 0.29 (25%) in RPBE. In rev-vdW-DF2, all of them were too strong. RPBE's error is mostly that of NH₃ and two alkanes, which it binds too weakly or not at all. In rev-vdW-DF2, 7 differences between them of over 0.2 eV (0.61 on average) were 25% off, and 100% had the right sign. So rev-vdW-DF2 missed our pass mark (0.2 eV and 25%, with differences under 50% off and 85% right in sign). Trends between faces are barely tested. No measured case had a halogen, a precursor or a large ligand, or was on Mo or a compound.", "In all 26 whole reactions that were checked against tabulated enthalpies (of metal halides, carbonyls and RuO₄), all four methods put the way from the gaseous precursor to the film too far uphill, by a mean 1.6 to 1.9 eV a molecule (47% to 57% of the mean size). Their spread doesn't show this error, and how it's shared among the steps is unknown.", "That check is of clean faces. Among spectators only two values were checked, water's binding among O on Ru and CO's barrier to burning among O on Rh (with 0.44 of a layer, against the measured 0.5), and the mean absolute error was 0.18 eV (20% of the mean size) in rev-vdW-DF2, 0.33 (37%) in r²SCAN+rVV10, 0.18 (21%) in optB88-vdW and 0.27 (30%) in RPBE. These are too few for a pass.", "A lower arrangement may exist. A fragment that is no step's reactant has seldom had such a start.", "Of 161 random states and tops on covered faces, a search twice as long from another seed found one lower by over 0.1 eV for 29 (18%), by 1.12 eV at most, and only a higher one for 25. It found one for 1 of the 2 that had none.", "In 14 random cases with no spin in the narrower cells, VASP's r²SCAN+rVV10 gave the saddles' heights over their two ends within 0.008 eV of this program's on average (1.0% of their mean size), and 0.04 eV at worst."], "search": "The learned potential PET-MAD relaxed 112 starts, and then 64 changes to the lowest. The starts brought the free molecule down onto the layer, and as that could bond its centre to the surface, 48 more were docked. Another learned potential relaxed the lowest again, with more starts. DFT relaxed 5 of the proposed structures.", "reaction": "AlI3(g) → AlI3*", "its_energy_eV": {"covered": {"rev-vdW-DF2": -1.89, "r²SCAN+rVV10": -1.81, "optB88-vdW": -1.97, "RPBE": -0.93, "range": "1.04 eV, 63% of their mean size (0.16 eV without RPBE)", "signs": "agree"}, "clean": {"rev-vdW-DF2": -2.06, "r²SCAN+rVV10": -2.22, "optB88-vdW": -2.06, "RPBE": -0.83}}, "rise_from_the_clean_face_eV": {"rev-vdW-DF2": 0.17, "r²SCAN+rVV10": 0.41, "optB88-vdW": 0.09, "RPBE": -0.09, "range": "0.50 eV, 263% of their mean size (0.32 eV without RPBE)", "signs": "differ, but only by RPBE's"}, "in_rev-vdW-DF2": {"bonded": "Al to 2 Al; I to 1 Al (×2)", "bonded_on_the_clean_face": "Al to 2 Al and 1 Ni; I to 1 Al (×2); I to 1 Ni", "bonds_to_the_slab_Å": {"Al1–Al(l)": [2.78, 2.79], "I2–Al(l)": [2.75], "I4–Al(l)": [2.74]}, "own_bonds_Å": {"Al1–I2": 2.78, "Al1–I3": 2.56, "Al1–I4": 2.78}, "bader_charge_e": -0.92, "bader_charges_e": {"Al1": 1.19, "I2": -0.7, "I3": -0.7, "I4": -0.7}, "work_function_eV": {"the_layer_alone": 4.4, "with_it": 4.84}, "structure_Å": "Al1 0.00 0.00 4.35; I2 0.01 2.47 5.62; I3 1.83 -1.30 5.59; I4 -2.33 -0.83 5.62; Al(l) -0.67 -1.20 1.93; Al(l) 0.92 1.04 1.93; Al(l) 0.16 3.37 3.03; Al(l) -3.12 -1.26 3.03"}, "doubts": ["Some of these results are doubtful; see the notes after them."], "notes_on_the_results": {"doubts": ["On PET-MAD 35 of 112 starts of AlI3* on the clean face broke up, so it may split as it lands. Its state is only the lowest that stayed whole."]}, "run_times": ["a search for a fragment's layers with the learned potential PET-MAD (84 atoms): 852 s on 16 vCPUs (AMD EPYC).", "anneals by molecular dynamics, and relaxations with a learned potential, and not DFT (76 atoms): 113 s on one shared H100.", "relaxations with a learned potential, and not DFT, 2 runs (76 to 80 atoms): 1 to 23 s each on one shared H100.", "rev-vdW-DF2 relaxation of a slab in our DFT code, 10 runs (76 to 80 atoms): 21 to 119 s each on 16 vCPUs (AMD EPYC, Intel Xeon).", "rev-vdW-DF2 single point on a slab in our DFT code, with a search for lower electronic states, 5 runs (76 to 80 atoms): 26 to 539 s each on 16 vCPUs (AMD EPYC, Intel Xeon).", "a search for a fragment's poses with the learned potential PET-MAD (80 atoms): 1,058 s on 16 vCPUs (Intel Xeon).", "r²SCAN+rVV10 single point on a slab in our DFT code, with a search for lower electronic states, 2 runs (76 to 80 atoms): 98 to 158 s each on 16 vCPUs (AMD EPYC, Intel Xeon).", "optB88-vdW single point on a slab in our DFT code, with a search for lower electronic states, 2 runs (76 to 80 atoms): 43 to 97 s each on 16 vCPUs (Intel Xeon).", "RPBE single point on a slab in our DFT code, with a search for lower electronic states, 2 runs (76 to 80 atoms): 23 to 58 s each on 16 vCPUs (AMD EPYC, Intel Xeon).", "rev-vdW-DF2 force constants of an adsorbate by finite differences in our DFT code (80 atoms): 537 s on 16 vCPUs (Intel Xeon)."]}